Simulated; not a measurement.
{"formula": "Au4SnSb2", "space_group": "C2/c", "property": "Bader charges", "method": {"name": "r²SCAN, with Bader's analysis of the density", "program": "our DFT code", "known_error": "In our tests on over 100 crystals, our DFT code's and VASP's mean charges of an element differed by 0.01 e in the median, and by about 0.3 e at most, in perchlorates, where our DFT code's match a calculation with all the electrons."}, "notes": ["Sites are numbered by element in the order of the structure's list, and are given only where an element's atoms differ by 0.05 e or more.", "A Bader charge is not an oxidation state: in a salt it's usually smaller, and in an alloy it also counts how the atoms share the space.", "Our own script averages the atoms' charges, and gives any maximum of the density on a bond between two like atoms of a non-metal or metalloid to those atoms.", "Electrons between the atoms, as in an electride, count as an atom's unless the density has a maximum there.", "The values leave out spin–orbit coupling."], "values": {"mean_charges_e": {"Au": -0.4, "Sn": 0.79, "Sb": 0.4}, "charges_of_unlike_sites_e": {"Au1": -0.35, "Au2": -0.45}, "mean_basin_volumes_Å3": {"Au": 22.0, "Sn": 19.5, "Sb": 23.9}}, "structure": {"cell": {"a": 13.299, "b": 6.71, "c": 7.222, "beta": 105.39}, "sites": [["Au", "8f", 0.0918, 0.0211, 0.1628], ["Au", "8f", 0.1004, 0.3231, 0.4387], ["Sn", "4e", 0, 0.6659, 0.25], ["Sb", "8f", 0.2125, 0.3689, 0.1453]], "relaxed_in": "r²SCAN", "starting_structure": "a calculated one from the Alexandria database"}, "ground_state": {"method": "r²SCAN", "program": "our DFT code", "energy_above_hull_meV_per_atom": 56, "magnetic_order": "none"}, "run_times": {"this_property": ["Our DFT code, r²SCAN single point with Bader charges (14 atoms, 300 k-points): 21 s on 16 vCPUs (AMD EPYC)."]}}